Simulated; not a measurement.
{"formula": "Rh2InSi", "space_group": "Cmcm", "property": "Bader charges", "method": {"name": "r²SCAN, with Bader's analysis of the density", "program": "our DFT code", "known_error": "In our tests on over 100 crystals, our DFT code's and VASP's mean charges of an element differed by 0.01 e in the median, and by about 0.3 e at most, in perchlorates, where our DFT code's match a calculation with all the electrons."}, "notes": ["A Bader charge is not an oxidation state: in a salt it's usually smaller, and in an alloy it also counts how the atoms share the space.", "Our own script averages the atoms' charges, and gives any maximum of the density on a bond between two like atoms of a non-metal or metalloid to those atoms.", "Electrons between the atoms, as in an electride, count as an atom's unless the density has a maximum there."], "structure": {"cell": {"a": 3.045, "b": 11.299, "c": 7.002}, "sites": [["Rh", "8f", 0, 0.1402, 0.0334], ["In", "4c", 0, 0.4773, 0.25], ["Si", "4c", 0, 0.74, 0.25]], "relaxed_in": "r²SCAN", "starting_structure": "a calculated one from the Alexandria database"}, "values": {"mean_charges_e": {"Rh": -0.78, "In": 0.69, "Si": 0.86}, "mean_basin_volumes_Å3": {"Rh": 17.2, "In": 15.3, "Si": 10.4}}, "ground_state": {"method": "r²SCAN", "program": "our DFT code", "energy_above_hull_meV_per_atom": 41, "magnetic_order": "none"}, "notes_on_the_results": {"notes": ["The remaining notes are on the crystal's structure and ground state.", "Another structure of this formula, one from Alexandria in space group Pmmn, lies 24 meV per atom below the crystal."]}, "run_times": {"this_property": ["Our DFT code, r²SCAN single point with Bader charges (8 atoms, 864 k-points): 39 s on 4 vCPUs (AMD EPYC)."]}}